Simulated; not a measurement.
{"step": "SiCl3OCH(CH2N(CH3)2)(CH3)* → dmap* + SiCl3*", "abbreviations": {"dmap": "1-dimethylamino-2-propoxide, C5H12NO"}, "face": "NiSi(111)", "about": "Part of a network of reactions for the thermal atomic layer deposition of NiSi on itself. The slab was cut from the crystal at rev-vdW-DF2's lattice (a = 5.156, b = 3.364, c = 5.600 Å), and is 8.2 Å thick, with its lowest 57% of atoms held and Ni and Si outermost. In rev-vdW-DF2 it had the lowest surface energy, by only 1 to 3%, of 39 endings of 9 low-index faces that aren't polar, each in its smallest cell, at chemical potentials midway between those of the film's equilibria with its two neighbouring solids. In rev-vdW-DF2's tests of this slab with Cl, CO and an adatom, a finer k-mesh than the energies' moved an energy of adsorption by up to 0.01 eV (0.8%), a wider cell (where the site was the same) by 0.009 eV (0.7%), and more held layers by 0.03 eV (2.3%), where the percentages are of those energies' mean size.", "method": "Plane-wave PAW DFT in our DFT code. rev-vdW-DF2 made the structures and vibrations, from starts that learned potentials proposed, and r²SCAN+rVV10, optB88-vdW and RPBE are single points on those structures. optB88-vdW is close kin to rev-vdW-DF2, so their agreement shows little, and RPBE has no dispersion, so it binds large fragments too weakly. A star marks what is adsorbed. Each fragment is alone in its cell on a clean face, where a film that grows is crowded and rough. Energies are electronic, with no zero-point energy unless they say so. The slab is Ni56Si64, with its lowest 68 atoms held, in a cell of 1.54 nm² by 27.5 Å, with a dipole correction. Its k-mesh is 2×2 shifted for structures and 3×3 shifted for energies, which are extrapolated from a Gaussian smearing of 0.2 eV. Each energy had a search for lower electronic states. rev-vdW-DF2's also tested for a magnet, and the other methods have spin only where it found one. Wavenumbers are with the slab held still, so by the reduced mass the stretch of a bond to one of its atoms is too low, by up to about half where that atom is much the lighter. Reactants and products are each at their lowest found, and apart, from runs that aren't among those timed here. For a metal complex that any cycle doses, a whole silane, H2, O2, O3 and N2O, that is only among the forms in which it lands from the gas. Free molecules and solids were relaxed in rev-vdW-DF2 too, in cells and meshes of their own, and each method has one cutoff for them and the slab. Atoms count as bonded within 1.22 times the sum of their covalent radii plus 0.1 Å, and hollows of different stacking aren't told apart.", "search": "The learned potential PET-MAD began 36 scans and 80 guesses with the bonds half made, and refined the lowest. Another learned potential climbed from 32 copies of the lowest tops. DFT tried 2 of the lowest paths, and a lower one may exist. Moves between sites and conformers are taken to be faster than the step. One calculator jumped between all these structures, which is the likely cause of any warning on its trajectory's energy.", "known_errors": ["Against 15 barriers of small molecules on Ru, Rh, Ir and NiAl, derived from measurements (three are those of functionals that match molecular beams, one of them RPBE), the mean absolute error was 0.41 eV (46% of the mean size) in rev-vdW-DF2, 0.50 (55%) in r²SCAN+rVV10, 0.35 (39%) in optB88-vdW and 0.16 (18%) in RPBE. On average rev-vdW-DF2 put the 7 from the gas 0.56 eV (77%) too low, the 5 splittings on the surface 0.29 eV (31%) too low and the 3 recombinations 0.28 eV (22%) too high. In rev-vdW-DF2, 29 differences between them of over 0.2 eV (0.87 on average) were 58% off, and 86% had the right sign. So rev-vdW-DF2 missed our pass mark (0.2 eV and 25%, with differences under 50% off and 85% right in sign). RPBE met it. Trends between faces are barely tested. No measured case had a halogen, a precursor or a large ligand, or was on Mo or a silicide.", "A random 162 steps were searched again on PET-MAD alone, about three times as hard and from another seed. In rev-vdW-DF2 its top was over 0.1 eV lower (about 14% of a typical barrier) in 24, and that much higher in 11. Only 10 of the lower ones were converged saddles that lead to the products, and those were at most 0.5 eV lower.", "As a test of the program alone, VASP made r²SCAN+rVV10 single points on the same structures for 1099 steps of smaller fragments without spin. Its barriers differed from our DFT code's by a mean 0.004 eV (0.6% of their mean size), and by at most 0.03."], "outcome": "On the lowest proposed path DFT couldn't converge this step's saddle, so the barrier is only an estimate, which may be too high or too low. The top is no stationary point: DFT relaxed it with its reacting coordinates held where PET-MAD's path was highest, and with springs on any other bond within the adsorbate that was about to part. Its distances from the slab were held too, as a first relaxation slid away from that point or was otherwise unsound. ", "reaction_energy_eV": {"rev-vdW-DF2": -0.82, "r²SCAN+rVV10": -0.85, "optB88-vdW": -0.83, "RPBE": -0.75, "range": "0.10 eV, 12% of their mean size (0.03 eV without RPBE)", "signs": "agree"}, "in_rev-vdW-DF2": {"apart": {"SiCl3OCH(CH2N(CH3)2)(CH3)*": "N to 1 Si", "dmap*": "O to 1 Si; N to 1 Si", "SiCl3*": "Si to 1 Si"}, "at_the_top": {"bonds_to_the_slab_Å": {"N10–Si(s)": [2.04], "O19–Si(s)": [2.19], "Si20–Si(s)": [2.51], "Cl21–Si(s)": [2.67]}, "own_bonds_Å": {"C1–C5": 1.52, "C5–C7": 1.52, "C7–N10": 1.52, "N10–C11": 1.49, "N10–C15": 1.49, "C5–O19": 1.46, "O19–Si20": 1.79, "Si20–Cl21": 2.15, "Si20–Cl22": 2.17, "Si20–Cl23": 2.17}, "bader_charge_e": -0.7, "bader_charges_e": {"C1": 0.01, "C5": 0.43, "C7": 0.24, "N10": -1.12, "C11": 0.26, "C15": 0.27, "O19": -1.33, "Si20": 2.28, "Cl21": -0.72, "Cl22": -0.72, "Cl23": -0.71}, "work_function_eV": {"clean": 4.92, "with_it": 4.47}, "largest_move_of_a_slab_atom_Å": 0.25, "wavenumbers_cm-1": "16 36 57 62 84 96 123 135 157 164 179 192 206 217 227 237 244 257 265 295 332 338 368 415 416 445 474 499 534 582 782 815 888 901 957 985 1025 1067 1084 1123 1147 1169 1192 1268 1307 1345 1351 1362 1377 1406 1417 1422 1424 1428 1434 1439 1450 2921 2925 2930 2956 2967 2987 3006 3017 3030 3033 3048 3084", "structure_Å": "C1 0.00 0.00 3.07; H2 -1.05 0.04 3.40; H3 0.11 0.59 2.15; H4 0.63 0.46 3.85; C5 0.41 -1.45 2.87; H6 0.30 -1.98 3.83; C7 1.85 -1.56 2.40; H8 2.47 -1.16 3.22; H9 2.03 -0.92 1.51; N10 2.37 -2.94 2.05; C11 3.80 -2.97 2.46; H12 4.33 -2.10 2.07; H13 4.28 -3.88 2.08; H14 3.84 -2.96 3.56; C15 1.70 -4.07 2.76; H16 1.59 -3.84 3.83; H17 0.73 -4.30 2.31; H18 2.33 -4.96 2.63; O19 -0.49 -2.13 1.94; Si20 -1.66 -3.43 2.30; Cl21 -3.76 -3.09 2.03; Cl22 -1.80 -2.83 4.38; Cl23 -1.45 -5.52 2.89; Si(s) 2.22 -3.26 0.04; Si(s) -0.70 -1.41 -0.12; Si(s) -1.19 -4.05 -0.09; Si(s) -3.70 -2.46 -0.57"}}, "notes": ["SiCl3OCH(CH2N(CH3)2)(CH3)* is taken as it lands from the gas, with no full bond from its Si to the slab. A form with one may be much lower, and may be the one in which it lands on another face.", "Whatever has over nine atoms other than H is in a wider cell than the rest. Each energy is taken against its own cell's clean slab.", "In RPBE the reactant lies above the free molecule at this structure, so that method's rates here mean little."], "doubts": ["Some of these results are doubtful; see the notes after them."], "notes_on_the_results": {"doubts": ["On PET-MAD the molecule broke as it landed in 14 of 112 tries, so it probably also has a faster way to split than this one."]}, "run_times": ["a search for a fragment's poses with the learned potential PET-MAD (143 atoms): 1,215 s on 16 vCPUs (AMD EPYC).", "a search for a step's saddles with the learned potential PET-MAD (143 atoms): 4,464 s on 16 vCPUs (AMD EPYC).", "rev-vdW-DF2 search for a saddle and its ends in our DFT code, with the learned potential PET-MAD choosing the steps (143 atoms): 14,802 s on 16 vCPUs (Intel Xeon).", "rev-vdW-DF2 relaxation of a slab in our DFT code (120 atoms): 55 s on 16 vCPUs (AMD EPYC).", "rev-vdW-DF2 single point on a slab in our DFT code, with a search for lower electronic states, 3 runs (120 to 143 atoms): 36 to 608 s each on 16 vCPUs (AMD EPYC).", "r²SCAN+rVV10 single point on a slab in our DFT code, with a search for lower electronic states, 2 runs (120 to 143 atoms): 214 to 494 s each on 16 vCPUs (AMD EPYC).", "optB88-vdW single point on a slab in our DFT code, with a search for lower electronic states, 2 runs (120 to 143 atoms): 69 to 240 s each on 16 vCPUs (AMD EPYC, Intel Xeon).", "RPBE single point on a slab in our DFT code, with a search for lower electronic states, 2 runs (120 to 143 atoms): 54 to 81 s each on 16 vCPUs (AMD EPYC).", "searches for saddles and their ends with a learned potential, and not DFT (143 atoms): 10 s on one shared H100.", "rev-vdW-DF2 relaxation of a held top in our DFT code, with the learned potential PET-MAD choosing the steps (143 atoms): 128 s on 16 vCPUs (AMD EPYC).", "rev-vdW-DF2 force constants of an adsorbate by finite differences in our DFT code, 4 runs (143 atoms): 1,246 to 1,753 s each on 16 vCPUs (AMD EPYC, Intel Xeon)."]}